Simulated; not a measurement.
{"formula": "YCuAgSi2", "space_group": "I-4m2", "property": "orbital make-up of the electronic states", "method": {"name": "r²SCAN, with Löwdin's projections of the states", "program": "our DFT code", "known_error": "In our tests on 61 crystals, our DFT code and VASP agreed within 0.05 eV on a centre and 1 point on a share nine times in ten, but another choice of orbitals often changes a share by 10 to 60% of itself, and typically moves a centre by 0.1 eV, or by 0.3 for an early metal's d and 0.7 for a metal's p."}, "notes": ["Our DFT code projects the states on free atoms' orbitals, made orthogonal by Löwdin's method, and our own script averages over energy, so counts and shares are approximate.", "A shell's centre is the mean energy of the middle 80% of its filled states, over all its element's atoms, and its marks are the means around their 10% and 90% points. Its count includes its share of the bonds, so a formally empty shell has one too.", "Energies are from the Fermi level, and states are counted down to −12 eV, or −17 for Y 4d and Si 3p. A shell may have gaps between its marks, so its centre is a mean and needn't be a level. Weight in a distant band can pull a mark far out, and the centre too.", "Densities of states are of both spins, and are converged to about 5%, except beside narrow peaks and in dips. Those at the Fermi level are averaged over about 0.1 eV, so beside a steep edge they take in its tail.", "The rest of the states lies in shells that aren't named, such as most elements' outer s, or in no orbital, as between the atoms. Most metals' empty p shells aren't projected on, so their neighbours' counts and shares take in part of that weight.", "The d shell of Y is wide enough to take in part of the neighbours' states, so its weight in the filled states and at the Fermi level can be too high."], "structure": {"cell": {"a": 4.055, "c": 10.356}, "sites": [["Y", "2a", 0, 0, 0], ["Cu", "2c", 0, 0.5, 0.25], ["Ag", "2d", 0, 0.5, 0.75], ["Si", "4e", 0, 0, 0.3884]], "relaxed_in": "r²SCAN", "starting_structure": "a calculated one from the Open Quantum Materials Database"}, "values": {"filled_shells": {"Y 4d": {"electrons_per_atom": 2.2, "centre_eV": -2.89, "lower_mark_eV": -8.2, "upper_mark_eV": -0.5}, "Cu 3d": {"electrons_per_atom": 9.7, "centre_eV": -3.58, "lower_mark_eV": -4.4, "upper_mark_eV": -2.4}, "Ag 4d": {"electrons_per_atom": 9.7, "centre_eV": -6.2, "lower_mark_eV": -7.2, "upper_mark_eV": -4.2}, "Si 3p": {"electrons_per_atom": 3.3, "centre_eV": -3.71, "lower_mark_eV": -7.2, "upper_mark_eV": -1.1}}, "states_at_the_fermi_level_per_eV_per_atom": 0.19, "mean_states_per_eV_per_atom_in_ranges_from_the_fermi_level": {"−1.5 to 0 eV": 0.32, "−0.3 to 0 eV": 0.23, "0 to 0.3 eV": 0.18, "0 to 1.5 eV": 0.25}, "shares_at_the_fermi_level_percent": {"Si 3p": 39, "Y 4d": 37, "Cu 3d": 7, "Ag 4d": 5, "the rest": 12}, "states_at_the_fermi_level_per_eV_per_atom_of_its_element": {"Y 4d": 0.36, "Cu 3d": 0.067, "Ag 4d": 0.047, "Si 3p": 0.19}}, "ground_state": {"method": "r²SCAN", "program": "our DFT code", "energy_above_hull_meV_per_atom": 43, "magnetic_order": "none"}, "notes_on_the_results": {"notes": ["Within 1.5 eV of the Fermi level the density of states, per eV and atom and averaged over about 0.1 eV, is highest (0.59) at the lower end of that range. Within 1.5 eV of the Fermi level it is lowest (0.18) at +0.35 eV."]}, "run_times": {"this_property": ["Our DFT code, r²SCAN single point with density of states (5 atoms, 10×10×10 k-mesh, 17×17×17 k-mesh for the density of states): 53 s on 4 vCPUs (AMD EPYC)."]}}